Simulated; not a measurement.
{"formula": "WMoO6", "space_group": "P2_1/c", "property": "electric field gradients and quadrupole couplings", "method": {"name": "r²SCAN", "program": "dft", "known_error": "In our tests on 74 crystals, 83 quadrupole couplings of various elements lay typically 10% from the measured ones, and within 25% four times in five, though small ones can be far off."}, "notes": ["The gradients are for atoms at rest. Vzz is the tensor's principal value of largest size. A coupling is the size of eQVzz/h, for the isotope's tabulated quadrupole moment Q (Stone, IAEA, INDC(NDS)-0833, 2021). A site's number counts its element's sites in the structure's order.", "Spin–orbit coupling is left out, which can move the gradients at and beside W. In our tests it moved some heavy elements' by next to nothing, and Bi's in Bi₂Se₃ by over half.", "We haven't compared a gradient at W with measurement, so the known error doesn't cover it."], "caution": "Some of these results are doubtful; see the notes after them.", "values": {"sites": {"W": {"Vzz_1e21_V_per_m2": -0.73, "asymmetry": 0.84}, "Mo": {"Vzz_1e21_V_per_m2": 0.37, "asymmetry": 0.9, "isotope": "95Mo", "quadrupole_coupling_size_MHz": 0.195, "highest_NQR_line_MHz": 0.052}, "O1": {"Vzz_1e21_V_per_m2": 2.57, "asymmetry": 0.07, "Vzz_axis": "along its bonds to Mo and W", "isotope": "17O", "quadrupole_coupling_size_MHz": 1.59, "highest_NQR_line_MHz": 0.477}, "O2": {"Vzz_1e21_V_per_m2": 2.57, "asymmetry": 0.07, "Vzz_axis": "along its bonds to Mo and W", "isotope": "17O", "quadrupole_coupling_size_MHz": 1.59, "highest_NQR_line_MHz": 0.476}, "O3": {"Vzz_1e21_V_per_m2": 2.56, "asymmetry": 0.05, "Vzz_axis": "along its bonds to Mo and W", "isotope": "17O", "quadrupole_coupling_size_MHz": 1.59, "highest_NQR_line_MHz": 0.476}}}, "structure": {"cell": {"a": 5.208, "b": 5.319, "c": 9.074, "beta": 125.02}, "sites": [["W", "2a", 0, 0, 0], ["Mo", "2d", 0.5, 0, 0.5], ["O", "4e", 0.1781, 0.2167, 0.4626], ["O", "4e", 0.2476, 0.7171, 0.4626], ["O", "4e", 0.3247, 0.0095, 0.2503]], "relaxed_in": "r²SCAN", "starting_structure": "a calculated one from the Materials Project"}, "ground_state": {"method": "r²SCAN", "program": "dft", "energy_above_hull_meV_per_atom": 75, "magnetic_order": "none"}, "notes_on_the_results": {"notes": ["By Löwdin's projections, O1's p orbital along the axis of Vzz holds 1.58 electrons, and the two across it 1.62 each on average; O2's p orbital along the axis of Vzz holds 1.58 electrons, and the two across it 1.62 each on average; O3's p orbital along the axis of Vzz holds 1.58 electrons, and the two across it 1.62 each on average. These counts move charge from anions to cations, so they compare only between sites with like neighbours, and to about 0.03 electron. In our tests an imbalance of under 0.2 electron followed the gradient poorly.", "Where the asymmetry is near 1, Vzz's sign and axis say little.", "The remaining notes are on the crystal's structure and ground state.", "Another structure of this formula, one from our own calculations in space group Pmn2_1, lies 72 meV per atom below the crystal.", "At its size, the gap in r²SCAN is typically 20 to 40% too narrow, by our tests, and can be under half the real one."]}, "run_times": {"this_property": ["r²SCAN single point with electric field gradients (16 atoms, 200 k-points): 9 s on 16 vCPUs (AMD EPYC).", "r²SCAN single point (16 atoms, 200 k-points): 9 s on 16 vCPUs (AMD EPYC).", "Together these used 4.8 vCPU-minutes."]}}